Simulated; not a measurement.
{"formula": "Ba4FeRh2O9", "space_group": "P321", "property": "band gap", "method": {"name": "HSE06, without phonons or spin–orbit coupling", "program": "dft", "known_error": "In our tests on 44 magnetic insulators of 3d metals, HSE06 missed the measured gap, mostly an edge of absorption, by 0.7 eV on average, and was usually too wide."}, "notes": ["An atomic sphere holds only a third to three quarters of a 4d or 5d ion's spin.", "The remaining notes are on the crystal's structure and ground state.", "r²SCAN+U can choose the wrong magnetic order, or give one to a crystal that really has none."], "caution": "Some of these results are doubtful; see the notes after them.", "values": {"band_gap_eV": 1.41, "gap_type": "direct", "valence_top_at": "L", "conduction_bottom_at": "L", "least_direct_gap_eV": 1.41, "sizes_of_the_largest_moments_within_atomic_spheres_μB": {"Fe": 4.01, "Rh": 0.4, "O": 0.14}}, "structure": {"cell": {"a": 10.147, "c": 8.129}, "sites": [["Ba", "3e", 0.3622, 0, 0], ["Ba", "3f", 0.3299, 0, 0.5], ["Ba", "6g", 0.027, 0.6942, 0.7525], ["Fe", "1a", 0, 0, 0], ["Fe", "2d", "1/3", "2/3", 0.2406], ["Rh", "2c", 0, 0, 0.3388], ["Rh", "2d", "1/3", "2/3", 0.577], ["Rh", "2d", "1/3", "2/3", 0.9002], ["O", "3f", 0.8446, 0, 0.5], ["O", "6g", 0.0079, 0.1539, 0.1772], ["O", "6g", 0.1687, 0.516, 0.7383], ["O", "6g", 0.19, 0.6801, 0.0615], ["O", "6g", 0.1905, 0.6772, 0.4166]], "relaxed_in": "r²SCAN+U (U = 2.5 eV on Fe)", "starting_structure": "a guess, made by putting other elements into another crystal's structure, and relaxing or resizing it with learned potentials"}, "ground_state": {"method": "r²SCAN+U", "program": "dft", "energy_above_hull_meV_per_atom": 0, "band_gap_eV": 0.33, "magnetic_order": "ferrimagnetic", "kind_of_order_is_decided_in_this_method": false}, "notes_on_the_results": {"notes": ["Both edges belong to the majority spin.", "The conduction bands are as low at A, to within 0.01 eV.", "HSE06's run for the gap ends with other moments than the ground state's: the net moment per formula unit goes from 2.00 to 1.33 μB.", "HSE06 can hold up moments and open a false gap in a compound of a 4d or 5d metal that is really a metal, as many ruthenates and molybdates are.", "The remaining notes are on the crystal's structure and ground state.", "The magnetic order is undecided, since the lowest states are too close to rank with confidence.", "The ground state leaves out spin–orbit coupling, which is strong on Rh, and can change or remove the moments, and with them the order and any gap."]}, "run_times": {"this_property": ["HSE06 single point with band energies (48 atoms, 12 k-points, bands at 3 k-points, spin-polarised): 2.6 min on 32 vCPUs (AMD EPYC)."]}}